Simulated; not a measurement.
{"formula": "V3Co20B6", "space_group": "Fm-3m", "property": "Bader charges", "method": {"name": "r²SCAN, with Bader's analysis of the density", "program": "our DFT code", "known_error": "In our tests on over 100 crystals, our DFT code's and VASP's mean charges of an element differed by 0.01 e in the median, and by about 0.3 e at most, in perchlorates, where our DFT code's match a calculation with all the electrons."}, "notes": ["A Bader charge is not an oxidation state: in a salt it's usually smaller, and in an alloy it also counts how the atoms share the space.", "Our own script averages the atoms' charges, and gives any maximum of the density on a bond between two like atoms of a non-metal or metalloid to those atoms.", "Electrons between the atoms, as in an electride, count as an atom's unless the density has a maximum there.", "The remaining notes are on the crystal's structure and ground state.", "r²SCAN puts the magnetic metals Cr, Fe and Co too low in energy beside many of their compounds, so one that has been made can seem unstable, most of all where that element is among its competing phases.", "r²SCAN can give a metal moments that are too large, or that the real one lacks, and can choose the wrong order."], "structure": {"cell": {"a": 10.376}, "sites": [["V", "4a", 0, 0, 0], ["V", "8c", 0.25, 0.25, 0.25], ["Co", "32f", 0.3804, 0.3804, 0.3804], ["Co", "48h", 0, 0.1717, 0.1717], ["B", "24e", 0.2723, 0, 0]], "relaxed_in": "r²SCAN", "starting_structure": "a calculated one from the Materials Project"}, "values": {"mean_charges_e": {"V": 1.19, "Co": -0.03, "B": -0.48}, "mean_basin_volumes_Å3": {"V": 9.3, "Co": 10.4, "B": 7.4}}, "ground_state": {"method": "r²SCAN", "program": "our DFT code", "energy_above_hull_meV_per_atom": 66, "magnetic_order": "ferrimagnetic"}, "run_times": {"this_property": ["Our DFT code, r²SCAN single point with Bader charges (29 atoms, 7×7×7 k-mesh, spin-polarised): 64 s on 16 vCPUs (AMD EPYC)."]}}